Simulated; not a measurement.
{"formula": "Ba2ZrTiO6", "space_group": "Fm-3m", "property": "orbital make-up of the electronic states", "method": {"name": "r²SCAN, with Löwdin's projections of the states", "program": "our DFT code", "known_error": "In our tests on 61 crystals, our DFT code and VASP agreed within 0.05 eV on a centre and 1 point on a share nine times in ten, but another choice of orbitals often changes a share by 10 to 60% of itself, and typically moves a centre by 0.1 eV, or by 0.3 for an early metal's d and 0.7 for a metal's p."}, "notes": ["Our DFT code projects the states on free atoms' orbitals, made orthogonal by Löwdin's method, and our own script averages over energy, so counts and shares are approximate.", "A shell's centre is the mean energy of the middle 80% of its filled states, over all its element's atoms, and its marks are the means around their 10% and 90% points. Its count includes its share of the bonds, so a formally empty shell has one too.", "What a shell has below the lowest energy that is counted, as in the 2s bands of N, O and F, is left out, so its count can be short.", "Energies are from the valence-band top, and states are counted down to −12 eV, or −17 for Ba 5p. A shell may have gaps between its marks, so its centre is a mean and needn't be a level. Weight in a distant band can pull a mark far out, and the centre too.", "The shares of the highest filled and the lowest empty state are means over any states that are degenerate with them. Those within 0.3 eV can differ, since a flatter band nearby can outweigh that state.", "The rest of the states lies in shells that aren't named, such as most elements' outer s, or in no orbital, as between the atoms. Most metals' empty p shells aren't projected on, so their neighbours' counts and shares take in part of that weight.", "The empty d shell of Ba is projected on for the shares, and not for the counts.", "The d shell of Ba is wide enough to take in part of the neighbours' states, so its weight in the filled states can be too high.", "These states are calculated without spin–orbit coupling, which would split Ba 5p.", "The remaining notes are on the crystal's structure and ground state.", "The gap in r²SCAN is typically 20 to 30% too narrow, by our tests."], "structure": {"cell": {"a": 8.191}, "sites": [["Ba", "8c", 0.25, 0.25, 0.25], ["Zr", "4a", 0, 0, 0], ["Ti", "4b", 0.5, 0.5, 0.5], ["O", "24e", 0.2573, 0, 0]], "relaxed_in": "r²SCAN", "starting_structure": "a calculated one from the Open Quantum Materials Database"}, "values": {"filled_shells": {"Ba 5p": {"electrons_per_atom": 5.9, "centre_eV": -10.33, "lower_mark_eV": -10.6, "upper_mark_eV": -9.0}, "Zr 4d": {"electrons_per_atom": 1.9, "centre_eV": -2.84, "lower_mark_eV": -4.9, "upper_mark_eV": -1.5}, "Ti 3d": {"electrons_per_atom": 2.0, "centre_eV": -2.87, "lower_mark_eV": -3.8, "upper_mark_eV": -1.8}, "O 2p": {"electrons_per_atom": 5.1, "centre_eV": -1.84, "lower_mark_eV": -3.6, "upper_mark_eV": -0.5}}, "shares_within_0.3_eV_of_the_valence_band_top_percent": {"O 2p": 97, "Ba 5d": 2, "the rest": 1}, "shares_within_0.3_eV_of_the_conduction_band_bottom_percent": {"Ti 3d": 68, "Zr 4d": 24, "Ba 5d": 4, "O 2p": 4, "the rest": 1}, "shares_of_the_highest_filled_state_percent": {"O 2p": 99, "the rest": 1}, "shares_of_the_lowest_empty_state_percent": {"Ti 3d": 63, "Zr 4d": 29, "Ba 5d": 6, "O 2p": 1}}, "ground_state": {"method": "r²SCAN", "program": "our DFT code", "energy_above_hull_meV_per_atom": 1, "magnetic_order": "none"}, "notes_on_the_results": {"notes": ["The highest energy at which Ba 5p holds most of the states is −10.02 eV, and the next band begins 5.85 eV above that."]}, "run_times": {"this_property": ["Our DFT code, r²SCAN single point with density of states, 2 runs (10 atoms, 6×6×6 k-mesh, 12×12×12 k-mesh for the density of states): 5 to 6 s each on 16 vCPUs (AMD EPYC).", "Of these, the runs added for the analysis of the shells (methods run: r²SCAN) used 96 vCPU-seconds.", "Of these, the runs added for the analysis of the band edges (methods run: r²SCAN) used 80 vCPU-seconds.", "A calculation may also rest on runs that weren't added for it."]}}